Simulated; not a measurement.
{"formula": "SrYAu", "space_group": "P4/nmm", "property": "plasma frequency and Fermi velocity", "method": {"name": "r²SCAN", "program": "The DFT code and BoltzTraP2 26.3.1", "known_error": "In our tests on 28 metals, its plasma frequencies missed the measured ones by 13% in the median and were mostly too high, most of all in the magnets Fe and FeSn, at 1.7 and 2.6 times the measured."}, "notes": ["BoltzTraP2 interpolated the bands from 275 irreducible k-points. The sums over the Fermi surface are at 300 K, without spin–orbit coupling. The plasma frequency is Drude's, unscreened. All electrons are taken to have one mean free path λ, which isn't calculated. Correlations that make electrons heavier are left out.", "These are the figures of the magnetic order that is given, and can change much with that order."], "caution": "The crystal's structure or ground state is in some doubt; see the notes after the results.", "values": {"plasma_frequency_eV": 2.75, "rms_fermi_velocity_1e5_m_per_s": 2.73, "resistivity_times_mean_free_path_1e-16_ohm_m2": 20.3, "lowest_plasma_frequency_eV": 1.83, "highest_plasma_frequency_eV": 3.11, "resistivity_times_mean_free_path_along_best_axis_1e-16_ohm_m2": 16.1, "resistivity_times_mean_free_path_along_worst_axis_1e-16_ohm_m2": 43.2, "spin_polarisation_of_current_percent": -11}, "structure": {"origin_choice": 2, "cell": {"a": 5.031, "c": 7.641}, "sites": [["Sr", "2c", 0.25, 0.25, 0.3789], ["Y", "2a", 0.75, 0.25, 0], ["Au", "2c", 0.25, 0.25, 0.8019]], "relaxed_in": "r²SCAN", "starting_structure": "a calculated one from the Alexandria database"}, "ground_state": {"method": "r²SCAN", "program": "dft", "energy_above_hull_meV_per_atom": 69, "magnetic_order": "ferromagnetic", "kind_of_order_is_decided_in_this_method": false}, "notes_on_the_results": {"notes": ["The plasma frequency is 3.11 eV in the ab plane and 1.83 along c, with a root mean square of 2.75.", "The resistivity times λ is 16.1 × 10⁻¹⁶ Ω m² in the ab plane and 43.2 along c, with a harmonic mean of 20.3.", "The mean plasma frequency is 1.83 eV for the majority spin and 2.05 eV for the minority spin, which add in squares. In these sums the two spins have 0.49 and 0.76 states per eV and atom, with root-mean-square velocities of 2.91 and 2.61 × 10⁵ m/s. With one relaxation time, the current's spin polarisation is 11%, in favour of the minority spin.", "The remaining notes are on the crystal's structure and ground state.", "The magnetic order is undecided, since the lowest states are too close to rank with confidence. DFT often gives a metal weak moments that the real one lacks, so this one's may not be real."]}, "run_times": {"this_property": ["r²SCAN single point with band energies, 5 runs (6 atoms, 490 k-points, spin-polarised): from 13 s (bands at 105 k-points) to 25 s (bands at 320 k-points) on 16 vCPUs (AMD EPYC), summing to 87 s.", "BoltzTraP2, band interpolation and Boltzmann transport, 3 runs (6 atoms, 8 bands): from 4 s (50 irreducible k-points) to 4 s (275 irreducible k-points) on 4 vCPUs (AMD EPYC), summing to 12 s.", "Together these used 24 vCPU-minutes."]}}